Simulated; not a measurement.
{"formula": "Zn2AlO2N", "space_group": "Cmc2_1", "property": "point defect", "of": {"defect": "Al vacancy"}, "method": {"name": "HSE06 supercell at one k-point, with the atoms held where r²SCAN left them after a search in PBEsol, and corrected for its size", "program": "VASP 6.6.1, with our DFT code for the band gap and the permittivities, and pydefect 0.10.1 for the correction", "known_error": "This sort of defect wasn't checked systematically, but donors' levels deeper than 0.1 eV were 0.3 eV from measured ones on average, and anion vacancies' 0.5 eV."}, "notes": ["Charges from +3 to −3 were calculated, in a supercell of 72 atoms whose images lie 9.5 Å apart. There, at one mean-value k-point, away from Γ, VASP relaxed 51 defect structures with PBEsol, and then, with r²SCAN, the best at each charge that the defect held. A relaxation stops, often at its first step in the second functional, once it is predicted to gain under 4 meV more in the first or 8 meV in the second, and that gain is counted. One that runs out of steps may have up to 50 meV left. The size correction (after Kumagai and Oba) uses a static permittivity of 8.0 to 10.1 by axis.", "Each charge's spin was chosen at a k-point that splits degenerate levels, and in PBEsol unless another came close there, so a higher one may be the true one. Only the nearest neighbours are listed, so longer bonds may be left out.", "The remaining notes are on the crystal's structure and ground state.", "The gap of an oxide of Zn, Cd, In or tetravalent Sn in r²SCAN is often half the real one."], "caution": "Some of these results are doubtful; see the notes after them.", "structure": {"cell": {"a": 9.463, "b": 5.531, "c": 5.169}, "sites": [["Zn", "8b", 0.1594, 0.1751, 0], ["Al", "4a", 0, 0.3406, 0.4963], ["O", "8b", 0.1551, 0.1761, 0.6045], ["N", "4a", 0, 0.3548, 0.1405]], "relaxed_in": "r²SCAN", "starting_structure": "a calculated one from the Alexandria database"}, "values": {"host_band_gap_eV": 3.31, "stable_charges": [3, 1, -1, -2], "transition_levels": [{"charges": "+3/+1", "above_valence_band_eV": 1.3, "below_conduction_band_eV": 2.01}, {"charges": "+1/-1", "above_valence_band_eV": 1.88, "below_conduction_band_eV": 1.43}, {"charges": "-1/-2", "above_valence_band_eV": 3.11, "below_conduction_band_eV": 0.2}]}, "ground_state": {"method": "r²SCAN", "program": "our DFT code", "energy_above_hull_meV_per_atom": 10, "magnetic_order": "none"}, "notes_on_the_results": {"notes": ["VASP then ran HSE06 on eight of the defect's structures and on the perfect cell, with the atoms held. Those are the states that were stable in r²SCAN or might become so, and the hybrid hasn't tested any other charge. The valence-band top is the perfect cell's highest level, moved by r²SCAN's step from its k-point to the true top, and the gap of 3.3 eV is HSE06's by our DFT code.", "As the Fermi level rises through the gap, the defect's charge goes from +3 to +1, then −1, then −2. (+3/+1) lies 1.30 eV above the valence-band top and 2.01 eV below the conduction-band bottom. It takes more than one electron at once (negative U), and there the charge +2 lies 0.12 eV higher. (+1/−1) lies 1.88 eV above the valence-band top and 1.43 eV below the conduction-band bottom. It takes more than one electron at once (negative U), and there the charge 0 lies 0.45 eV higher. (−1/−2) lies 3.11 eV above the valence-band top and 0.20 eV below the conduction-band bottom.", "Counting from the valence-band top, the study from r²SCAN's energies, in the same gap, has (+3/+1) at 1.31 eV; (+1/−1) at 1.79 eV; (−1/−2) at 3.03 eV.", "At a charge of −2, with one unpaired electron and 87% of the atoms' spin on two N, its 2 nearest O (at first 1.81 Å away) move about 0.25 Å outwards, and its 2 nearest N (at first 1.84 Å away) move about 0.15 Å outwards. At a charge of −1, with two unpaired electrons and 83% of the atoms' spin on two N, its 2 nearest O (at first 1.81 Å away) move about 0.15 Å outwards, and its 2 nearest N (at first 1.84 Å away) move about 0.25 Å outwards. At a charge of +1, one N atom nearby moves 2.0 Å, into the empty site, and then has 1 N at 1.15 Å. At a charge of +3, one N atom nearby moves 1.9 Å, into the empty site, and then has 1 N at 1.15 Å.", "At a charge of +2, HSE06 leaves a force of 1.9 eV/Å, net of any in the perfect cell, on an atom of a localised state that misses being stable by 0.12 eV, so that state might gain up to some tenths of an eV by relaxing.", "At a charge of −1 or above, the vacancy's holes can bond the anions around it in many ways. So further starting structures brought those anions together, or moved one towards the empty site. The most promising new structures, if any, were also relaxed in r²SCAN, and count where it finds them clearly lower. A still lower one isn't ruled out. That near the conduction-band bottom, and at so high a charge, (−1/−2) may not lie in the gap at all, given the error of the correction for the cell's size.", "HSE06 often makes so wide a gap too narrow, by a few tenths of an eV or, in the widest, by over 2 eV, so levels may lie further from one edge or both than is given, and one just inside the true gap may be missed."]}, "run_times": {"this_property": ["Our DFT code, r²SCAN single point (12 atoms, 72 k-points): 8 s on 4 vCPUs (AMD EPYC).", "Our DFT code, HSE06 single point with band energies (12 atoms, 105 k-points, bands at 4 k-points): 80 s on 16 vCPUs (AMD EPYC).", "Our DFT code, r²SCAN single point with band energies (12 atoms, 126 k-points, bands at 4 k-points): 25 s on 4 vCPUs (Intel Xeon Platinum 8259CL).", "Our DFT code, r²SCAN DFPT Γ-point phonons, permittivity and Born charges with their ground state (12 atoms, 120 k-points, further k-points of its own for the field's response): 38 s on 16 vCPUs (AMD EPYC).", "pydefect, finite-size charge corrections, 66 runs: 2 to 3 s each on 4 vCPUs, summing to 2.3 min.", "Its runs, timed or not, include those on the perfect crystal, and the semilocal search for the defect's structures."]}}